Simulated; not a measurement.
{"material": "amorphous Hf₈₂Sc₁₃Mg₅ oxide", "nominal_atomic_percent": {"Hf": 28.42, "Mg": 1.73, "O": 65.34, "Sc": 4.51}, "how_its_cells_were_made": "The learned potential PET-MAD-S 1.6 cooled 6 melts of about 99 atoms (starting temperature 4100 to 4500 K) at 96 to 290 K/ps, with its pressure corrected to DFT's, to 45% of their starting temperature, and then to 300 K in a few ps. VASP, in r²SCAN+rVV10 without spin, then relaxed each glass's atoms and volume at 0 K. Springs kept the hot anions from pairing. So fast a quench leaves more disorder than a real glass has, and the composition may really crystallise or unmix.", "cell": "Number 1 of 6. One cell's values scatter about the glass's.", "atoms_in_the_cell": {"Hf": 28, "Mg": 2, "O": 64, "Sc": 4}, "structure": {"method": "A learned potential's quench, last relaxed in r²SCAN+rVV10 by our DFT code.", "cubic_cell_side_angstrom": 10.851, "positions_angstrom": {"Hf": [[7.0, 1.76, 1.48], [0.13, 0.15, 7.36], [8.99, 6.75, 10.64], [7.71, 10.66, 5.86], [5.35, 2.5, 4.86], [1.61, 0.09, 1.28], [10.28, 3.39, 3.33], [2.5, 8.71, 9.71], [6.99, 5.21, 2.06], [1.99, 2.74, 9.18], [8.57, 3.81, 9.55], [0.33, 7.85, 2.13], [7.63, 0.84, 9.06], [5.72, 5.82, 5.09], [5.25, 6.8, 10.27], [2.97, 7.74, 5.34], [2.08, 4.8, 4.48], [0.12, 9.18, 4.87], [2.85, 5.7, 8.32], [4.88, 10.42, 3.46], [2.15, 1.48, 4.37], [1.43, 5.11, 0.98], [5.45, 8.73, 7.82], [8.2, 7.16, 7.51], [4.57, 0.2, 9.65], [7.07, 9.27, 0.65], [9.57, 0.16, 2.62], [9.05, 6.24, 4.51]], "Mg": [[4.42, 4.05, 2.2], [10.12, 9.52, 10.31]], "O": [[7.0, 2.89, 8.68], [9.52, 7.92, 9.04], [10.66, 6.34, 0.78], [7.71, 10.66, 1.99], [10.81, 3.86, 1.51], [1.3, 7.72, 4.1], [3.66, 9.82, 8.33], [2.5, 4.23, 2.42], [4.05, 0.86, 5.05], [7.32, 8.91, 6.95], [3.01, 3.79, 7.74], [3.11, 10.42, 10.85], [8.41, 2.02, 10.68], [7.07, 7.12, 0.5], [2.09, 4.67, 10.02], [9.95, 6.78, 6.32], [8.57, 4.58, 3.35], [9.93, 9.34, 6.61], [6.49, 7.09, 8.57], [6.16, 0.64, 10.85], [2.94, 0.51, 2.73], [9.04, 0.77, 7.64], [3.66, 8.85, 3.82], [5.66, 1.52, 3.01], [8.32, 4.85, 0.43], [0.08, 5.32, 3.92], [9.21, 8.46, 0.96], [5.4, 4.14, 6.26], [5.78, 4.25, 3.67], [1.22, 1.67, 7.79], [5.4, 9.14, 1.91], [4.72, 5.1, 9.28], [3.61, 7.65, 0.22], [0.43, 9.82, 2.85], [5.63, 8.99, 9.97], [1.6, 8.73, 6.41], [9.64, 7.92, 3.68], [1.12, 8.96, 0.53], [8.85, 2.08, 2.44], [8.7, 5.61, 8.81], [6.91, 1.62, 5.73], [1.58, 1.82, 0.13], [2.29, 5.94, 6.29], [4.89, 7.53, 6.14], [6.05, 0.05, 8.1], [2.03, 6.76, 1.93], [10.49, 3.24, 9.54], [8.22, 10.08, 10.0], [6.33, 9.98, 4.69], [0.46, 1.52, 2.8], [7.55, 6.0, 5.99], [10.4, 0.22, 0.68], [9.23, 10.66, 4.54], [0.86, 3.11, 4.79], [3.78, 6.15, 4.1], [1.44, 7.05, 8.99], [6.99, 6.58, 3.59], [0.7, 9.75, 8.83], [3.35, 3.21, 4.6], [3.96, 2.05, 9.32], [6.14, 3.52, 1.23], [5.05, 5.88, 1.44], [0.96, 0.2, 5.43], [3.92, 7.41, 8.61]], "Sc": [[10.42, 2.21, 0.43], [3.97, 7.49, 2.24], [5.06, 3.5, 8.2], [0.23, 7.87, 7.65]]}}, "density": {"method": "The volume that VASP's r²SCAN+rVV10 gave after the learned potential's quench.", "known_error": "It was 4% from the measured density (root mean square) in 45 oxide glasses and dense films.", "g_per_cm3": 8.12}, "thermal_conductivity": {"method": "Calculated by the harmonic theory of Allen and Feldman, in r²SCAN+rVV10 without spin, by our plane-wave PAW DFT code. That relaxed the cell's atoms again at its volume, to 0.003 eV/Å, and found its force constants by perturbation theory, at 500 eV and Γ. They were interpolated to 4×4×4 wavevectors, with the long-ranged forces of the Born charges. A mode's diffusivity sums its couplings to the others by the heat flux, and we gave that sum's delta function a Gaussian's standard deviation of 1.2 meV, which is four spacings of the lower half of the modes. The modes have Bose–Einstein statistics, and the structure is frozen at every temperature. Anharmonicity, the long free paths of sound waves, any electrons' heat and a film's interfaces are left out.", "known_error": "It usually reads low, and it failed its check on films. For about 55 bulk oxide glasses at room temperature, it gave a median 0.8 of the measured value, and 0.65 to 1.1 for eight in ten. About a quarter of those were measured as diffusivities, which we multiplied by our own heat capacities. For 19 oxide and nitride films the median was 0.8 too, but that range was 0.5 to 1.6, and it predicted the changes between one laboratory's films no better than assuming none. In–Zn and In–Ga–Zn oxides read 0.45 to 0.75, and no oxide of Hf or Zr could be checked. Other temperatures are nearly unchecked, and the cold values can be much lower still, as Si₃N₄'s was at 100 K.", "at_300_k_w_per_m_k": 0.761, "along_x_y_and_z_at_300_k_w_per_m_k": [0.799, 0.797, 0.687], "by_temperature_w_per_m_k": {"100 K": 0.365, "150 K": 0.51, "200 K": 0.621, "250 K": 0.703, "300 K": 0.761, "400 K": 0.834, "500 K": 0.875, "600 K": 0.9}}, "dielectric_response": {"method": "Perturbation theory in r²SCAN+rVV10 by our DFT code, on a shifted 2×2×2 mesh, with the ions' part from the harmonic modes at Γ. One soft mode can dominate that part in a cell.", "known_error": "These weren't themselves checked against measurements. In 356 oxide cells both constants were a median 2% above those of a method in VASP, whose static constant erred by about 25% against measured oxides. That one was 1.6 to 1.8 times too high for five of nine films with much La or Zr, and only 0.4 to 0.6 of the four highest measured constants, those of Nb₂O₅, SrTa₂O₆, LaLuO₃ and a bismuth borate.", "electronic_dielectric_constant": 4.08, "static_dielectric_constant": 15.8, "mean_born_charges_e": {"Hf": 4.86, "Mg": 2.13, "O": -2.43, "Sc": 3.75}}, "notes_on_the_results": {"remarks": ["3 of the 6 melts showed Bragg peaks at first, and ended amorphous only when cooled again, faster."]}, "run_times": ["r²SCAN+rVV10 relaxation, perturbation theory with a field and Allen–Feldman sums in our DFT code (98 atoms): 852 s on 16 vCPUs (AMD EPYC)."]}